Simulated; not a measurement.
{"material": "amorphous SiO₂/largely crystalline HfO₂ with an oxide layer of 50% Li and 50% Mg", "family": "dipole layers between amorphous silica and largely crystalline hafnia", "design": {"dopant": "Li", "codopant": "Mg", "share": 50}, "added_cations_1e14_per_cm2": {"Li": 3.63, "Mg": 3.63}, "method": "Learned potentials made this structure. NEP89 quenched the two films, and PET-MAD relaxed them, and then, with every mass set to 25 u, melted the middle of the stack at 5000 K, held it at 3200 K for 4.5 ps, cooled it to 1400 K in 9 ps and then to 100 K, and relaxed it. r²SCAN at 500 eV (PAW, Γ point, dipole correction) then relaxed it for up to 12 steps, towards 0.12 eV/Å. Atoms tagged 0 stayed where the potentials put them, and those tagged 2 moved as one body. The undoped stacks' and crystalline oxides' values were calculated beforehand in the DFT code, with the same PAW files. A threshold shift is the vacuum step of a blank, which is the same stack with a layer of HfO₂, less this stack's.", "check_against_measurements": "This method missed its check: for six elements, differences between mean shifts were 0.32 V off, where 0.25 was allowed and predicting no change gives 0.44. That supports a large change's direction, and not its size. The other quantities are unchecked. No measured shift was compared for Li.", "limits": "There is no silicon channel, gate metal or fixed charge, and the layer was put at the interface by hand. The potentials have no explicit long-range electrostatics. PET-MAD's energies favour large dipoles more than r²SCAN's do, so it probably exaggerates differences between layers. The slab's free faces can set its gap. The melt's height is fixed by an assumed volume for each oxide, which the added thickness mostly repeats.", "note": "This is one small glass. Its step scatters from glass to glass by 0.6 to 1.2 V, depending on the layer, so only the mean of many is a prediction. A state's shares are as the DFT code divides it among the atoms, and another division would give other shares.", "zero_of_the_shifts": "The blank only adds HfO₂ to HfO₂, which should shift nothing, yet its vacuum step lies 0.26 ± 0.05 V from that of the stack with no layer, for an unknown cause. So the zero of these shifts is unsure by about that much, and those from the blank were mostly more negative than the measured ones.", "threshold_shift_of_all_cells_V": {"mean": -0.678, "standard_error": 0.085, "cells": 128, "mean_from_the_stack_with_no_layer": -0.414}, "r2SCAN": {"vacuum_step_hafnia_less_silica_eV": -0.297, "slab_gap_eV": 4.003, "highest_filled_state_shares": {"O": 0.94, "Si": 0.0, "Hf": 0.05, "Li": 0.0, "Mg": 0.0}, "lowest_empty_state_shares": {"O": 0.6, "Si": 0.32, "Hf": 0.01, "Li": 0.02, "Mg": 0.04}, "threshold_shift_V": -1.262, "largest_force_left_eV_per_angstrom": 0.115, "dopants": {"Li": {"effective_coordination_number": 3.1, "oxygen_bond_angstrom": 2.014, "share_of_its_oxygens_on_Si": 0.9, "share_of_its_oxygens_on_Hf": 0.5}, "Mg": {"effective_coordination_number": 4.13, "oxygen_bond_angstrom": 2.022, "share_of_its_oxygens_on_Si": 0.56, "share_of_its_oxygens_on_Hf": 0.62}}, "Si_O_Si_bridges": 39, "oxygens_on_one_Si": 18, "O_O_bonds": 0}, "structure_from_the_learned_potentials": {"cell_angstrom": [10.5, 10.5, 28.0], "elements": "O O Si O O O O Si Si O O Si O O O Si O O Si Si Si O O Si O O O Si O O Si Si O O O O O Si Si O O O Si Si O O Si O O Si O O O O O O O O O Si O Si Si O O O O Si Si O O Si O Hf O Hf O Hf Hf O O Hf Hf O O O O Hf O O O O O O O Hf O Hf O Hf O Hf O O Hf O O Hf O O O Hf O Hf O O O O O Hf O O O Hf O O O O Hf Hf O Hf Hf Hf O O O Hf O O O O O Hf Li O Mg O Mg Mg Li O O Li O Li Mg O", "tags": "01110100010100111001001000001100110001001010111011101010000110101111011111221112112122221122211211111212211122222222111112111212122112122221122211111111111111", "positions_angstrom": [[2.293, 9.936, 7.373], [9.688, 0.524, 14.831], [5.046, 7.59, 12.01], [3.575, 4.905, 11.144], [10.026, 10.475, 7.578], [9.05, 7.055, 12.169], [7.614, 9.796, 6.269], [3.198, 8.731, 6.778], [0.568, 2.601, 8.846], [2.439, 2.744, 12.723], [9.346, 1.275, 5.481], [5.684, 0.083, 12.529], [1.461, 1.271, 8.853], [9.196, 4.045, 5.612], [4.849, 3.853, 13.572], [6.752, 6.426, 9.87], [3.457, 7.836, 11.886], [6.15, 9.936, 8.425], [1.002, 10.329, 8.272], [3.265, 3.721, 13.803], [3.392, 6.002, 7.654], [3.493, 7.612, 7.931], [9.091, 7.995, 14.646], [0.441, 7.893, 5.978], [5.853, 1.203, 6.463], [0.282, 7.858, 7.62], [1.754, 5.787, 7.721], [6.083, 5.442, 6.92], [8.053, 7.424, 9.854], [6.448, 0.621, 11.109], [0.398, 6.431, 8.43], [9.341, 2.633, 6.402], [6.927, 5.028, 10.647], [3.511, 2.414, 10.41], [2.081, 8.043, 5.706], [0.166, 2.857, 7.304], [4.703, 9.292, 6.296], [3.128, 3.984, 9.946], [6.062, 10.117, 6.808], [10.09, 9.16, 5.397], [1.096, 8.431, 12.109], [6.029, 2.026, 8.924], [9.363, 6.702, 13.728], [9.2, 10.286, 6.173], [1.416, 9.355, 9.6], [1.541, 3.784, 9.501], [0.856, 9.646, 11.147], [9.614, 5.577, 7.834], [6.351, 0.179, 14.002], [2.996, 1.541, 11.719], [9.816, 2.555, 9.874], [6.267, 6.156, 8.363], [8.421, 5.417, 14.114], [4.55, 5.86, 6.453], [1.632, 0.558, 11.546], [10.116, 6.56, 5.466], [7.469, 5.895, 6.147], [5.995, 3.833, 6.924], [8.076, 2.392, 7.381], [5.647, 0.513, 9.614], [5.737, 8.969, 12.399], [9.087, 5.544, 6.258], [9.51, 2.048, 14.289], [3.85, 4.76, 8.624], [9.718, 9.361, 10.811], [4.214, 10.393, 9.937], [5.468, 7.292, 10.451], [9.39, 7.696, 10.744], [6.465, 2.39, 7.406], [9.581, 2.11, 12.702], [0.104, 6.802, 9.975], [7.905, 4.34, 15.206], [6.688, 1.62, 17.898], [8.104, 0.281, 18.384], [4.649, 0.574, 20.594], [8.141, 1.836, 22.173], [8.081, 9.648, 16.671], [10.288, 3.308, 17.142], [2.934, 3.708, 17.202], [6.387, 2.987, 22.602], [1.135, 4.929, 16.922], [2.69, 8.687, 16.604], [9.887, 4.421, 21.07], [1.321, 10.294, 16.712], [4.648, 5.823, 20.588], [9.894, 0.545, 22.547], [1.137, 0.579, 20.589], [4.643, 7.083, 22.17], [6.392, 4.545, 15.683], [0.88, 7.793, 16.886], [9.896, 8.236, 22.6], [8.144, 8.552, 20.786], [4.645, 8.55, 20.781], [6.142, 7.462, 15.513], [8.087, 2.786, 14.789], [4.641, 1.836, 22.173], [0.035, 3.039, 15.15], [1.202, 6.396, 18.352], [6.369, 9.793, 18.99], [4.929, 5.92, 14.99], [9.728, 6.949, 18.581], [1.138, 1.836, 22.171], [8.688, 4.631, 16.651], [1.138, 3.303, 20.78], [1.14, 7.086, 22.166], [2.919, 10.218, 18.812], [6.416, 4.874, 18.792], [6.412, 9.376, 15.586], [6.397, 0.545, 22.544], [4.64, 3.297, 20.778], [2.89, 5.794, 22.532], [9.893, 9.673, 21.073], [8.136, 5.829, 20.589], [2.889, 4.416, 21.067], [8.138, 3.302, 20.782], [1.132, 5.827, 20.586], [4.305, 2.402, 17.806], [1.471, 2.464, 17.946], [4.264, 5.205, 16.776], [10.235, 9.313, 15.663], [3.526, 7.54, 15.089], [2.891, 8.234, 22.598], [2.806, 4.805, 18.976], [4.835, 0.54, 18.385], [9.768, 4.304, 18.949], [6.391, 5.794, 22.546], [9.926, 9.876, 18.987], [6.391, 8.235, 22.603], [2.108, 7.357, 13.523], [6.396, 9.669, 21.075], [8.149, 0.578, 20.591], [0.998, 0.584, 18.477], [8.372, 5.612, 18.502], [6.389, 4.42, 21.072], [4.739, 9.854, 16.658], [9.888, 2.987, 22.6], [2.891, 0.544, 22.54], [8.142, 7.083, 22.174], [2.89, 2.985, 22.598], [2.854, 5.338, 13.948], [9.598, 1.568, 17.789], [1.143, 8.553, 20.776], [9.887, 5.795, 22.542], [2.894, 9.669, 21.073], [1.063, 4.794, 14.923], [2.877, 3.178, 15.273], [4.423, 5.982, 18.625], [3.026, 7.396, 18.146], [6.0, 3.446, 17.415], [3.461, 8.638, 9.966], [0.33, 2.836, 11.65], [0.414, 6.245, 13.841], [5.469, 6.391, 12.971], [8.307, 3.76, 9.984], [4.193, 0.765, 12.505], [8.843, 1.216, 11.256], [5.368, 4.705, 11.905], [1.446, 8.862, 14.67]]}, "structure_after_r2SCAN": {"cell_angstrom": [10.5, 10.5, 28.0], "elements": "O O Si O O O O Si Si O O Si O O O Si O O Si Si Si O O Si O O O Si O O Si Si O O O O O Si Si O O O Si Si O O Si O O Si O O O O O O O O O Si O Si Si O O O O Si Si O O Si O Hf O Hf O Hf Hf O O Hf Hf O O O O Hf O O O O O O O Hf O Hf O Hf O Hf O O Hf O O Hf O O O Hf O Hf O O O O O Hf O O O Hf O O O O Hf Hf O Hf Hf Hf O O O Hf O O O O O Hf Li O Mg O Mg Mg Li O O Li O Li Mg O", "tags": "01110100010100111001001000001100110001001010111011101010000110101111011111221112112122221122211211111212211122222222111112111212122112122221122211111111111111", "positions_angstrom": [[2.293, 9.936, 7.373], [9.562, 0.78, 14.446], [5.041, 7.682, 11.973], [3.512, 5.004, 11.09], [10.026, 10.475, 7.578], [9.001, 7.227, 12.066], [7.614, 9.796, 6.269], [3.198, 8.731, 6.778], [0.568, 2.601, 8.846], [2.262, 2.856, 12.617], [9.346, 1.275, 5.481], [5.569, 0.189, 12.477], [1.461, 1.271, 8.853], [9.196, 4.045, 5.612], [4.744, 3.621, 13.234], [6.798, 6.486, 9.846], [3.448, 7.907, 11.799], [6.15, 9.936, 8.425], [1.002, 10.329, 8.272], [3.225, 3.86, 13.615], [3.392, 6.002, 7.654], [3.493, 7.612, 7.931], [9.049, 8.162, 14.527], [0.441, 7.893, 5.978], [5.853, 1.203, 6.463], [0.282, 7.858, 7.62], [1.754, 5.787, 7.721], [6.083, 5.442, 6.92], [8.09, 7.492, 9.712], [6.35, 0.632, 11.069], [0.398, 6.431, 8.43], [9.341, 2.633, 6.402], [6.98, 5.152, 10.722], [3.488, 2.47, 10.388], [2.081, 8.043, 5.706], [0.166, 2.857, 7.304], [4.703, 9.292, 6.296], [3.092, 4.03, 9.93], [6.062, 10.117, 6.808], [10.09, 9.16, 5.397], [1.043, 8.526, 12.017], [6.029, 2.026, 8.924], [9.324, 6.869, 13.616], [9.2, 10.286, 6.173], [1.417, 9.373, 9.584], [1.521, 3.811, 9.47], [0.803, 9.749, 11.081], [9.614, 5.577, 7.834], [6.261, 0.464, 13.903], [2.903, 1.641, 11.684], [9.853, 2.511, 9.896], [6.267, 6.156, 8.363], [8.348, 5.593, 13.92], [4.55, 5.86, 6.453], [1.494, 0.691, 11.495], [10.116, 6.56, 5.466], [7.469, 5.895, 6.147], [5.995, 3.833, 6.924], [8.076, 2.392, 7.381], [5.597, 0.531, 9.567], [5.645, 9.06, 12.518], [9.087, 5.544, 6.258], [9.312, 2.337, 14.065], [3.85, 4.76, 8.624], [9.688, 9.476, 10.692], [4.148, 10.429, 9.832], [5.556, 7.415, 10.445], [9.388, 7.799, 10.634], [6.465, 2.39, 7.406], [9.301, 2.551, 12.468], [0.118, 6.85, 9.965], [7.734, 4.566, 15.0], [6.502, 1.96, 17.638], [7.947, 0.654, 18.15], [4.476, 0.959, 20.347], [7.968, 2.221, 21.926], [7.98, 10.016, 16.437], [10.119, 3.67, 16.926], [2.763, 4.032, 17.016], [6.214, 3.372, 22.354], [0.987, 5.269, 16.652], [2.532, 9.073, 16.436], [9.714, 4.807, 20.823], [1.139, 10.674, 16.448], [4.475, 6.209, 20.341], [9.721, 0.931, 22.3], [0.965, 0.965, 20.342], [4.47, 7.469, 21.923], [6.202, 4.792, 15.379], [0.717, 8.197, 16.733], [9.724, 8.622, 22.353], [7.971, 8.937, 20.539], [4.473, 8.936, 20.534], [6.059, 7.778, 15.512], [7.898, 3.0, 14.639], [4.469, 2.221, 21.926], [-0.152, 3.306, 14.93], [1.023, 6.729, 18.121], [6.212, 10.142, 18.732], [4.835, 6.309, 14.945], [9.55, 7.294, 18.338], [0.966, 2.222, 21.924], [8.458, 4.902, 16.454], [0.965, 3.689, 20.533], [0.967, 7.472, 21.919], [2.735, 10.538, 18.541], [6.247, 5.224, 18.571], [6.266, 9.712, 15.483], [6.225, 0.931, 22.297], [4.468, 3.683, 20.531], [2.717, 6.179, 22.285], [9.721, 10.059, 20.826], [7.964, 6.215, 20.342], [2.716, 4.802, 20.82], [7.965, 3.688, 20.535], [0.96, 6.212, 20.339], [4.122, 2.742, 17.644], [1.29, 2.821, 17.745], [4.186, 5.462, 16.64], [10.118, 9.612, 15.423], [3.42, 7.829, 14.983], [2.718, 8.619, 22.351], [2.616, 5.173, 18.74], [4.665, 0.891, 18.165], [9.622, 4.686, 18.705], [6.219, 6.18, 22.299], [9.755, 10.244, 18.744], [6.218, 8.621, 22.356], [2.052, 7.518, 13.433], [6.224, 10.055, 20.828], [7.976, 0.964, 20.344], [0.82, 0.938, 18.229], [8.189, 5.974, 18.265], [6.217, 4.806, 20.825], [4.553, 10.204, 16.449], [9.716, 3.373, 22.353], [2.718, 0.93, 22.293], [7.97, 7.469, 21.927], [2.717, 3.371, 22.351], [2.937, 5.527, 13.767], [9.427, 1.925, 17.53], [0.97, 8.939, 20.529], [9.715, 6.181, 22.295], [2.721, 10.055, 20.826], [1.014, 4.881, 14.686], [2.723, 3.444, 15.1], [4.252, 6.344, 18.414], [2.863, 7.724, 17.919], [5.796, 3.803, 17.194], [3.412, 8.681, 9.919], [0.416, 2.726, 11.636], [0.373, 6.394, 13.729], [5.445, 6.467, 12.932], [8.558, 3.83, 10.967], [4.032, 0.761, 12.438], [8.822, 1.3, 11.06], [5.334, 4.773, 11.834], [1.357, 9.107, 14.491]]}, "run_times": ["melt and quench of 2 cells with the learned potential PET-MAD, 64 runs (158 atoms): 2,810 to 4,881 s each on 4 vCPUs (AMD EPYC, Intel Xeon).", "r²SCAN relaxation, 128 runs (158 atoms): 86 to 916 s each on 16 vCPUs (AMD EPYC, Intel Xeon).", "HSE06 single point, 4 runs (158 atoms): 367 to 1,049 s each on 16 vCPUs (AMD EPYC, Intel Xeon)."]}